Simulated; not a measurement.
{"formula": "K2EuSi4O10F", "space_group": "P2_1/m", "property": "magnetic ordering temperature, exchange couplings and magnons", "method": {"name": "r²SCAN+U (U = 5.4 eV on Eu) linear response, with a classical Monte Carlo", "program": "The DFT code and UppASD 6.0.2", "known_error": "Our tests had too few crystals with such spins to give its error."}, "notes": ["These values belong to the calculated collinear order, which may well not be the real one, and another order would have others.", "The spins are turned slightly, with all the electrons free to relax, and the energy is mapped on E = −Σ J e·e over pairs of unit vectors, so a positive J favours parallel spins.", "The response is on a k-mesh of 24 points, with 732 empty bands and a smearing of 0.05 eV.", "The Curie–Weiss temperature is much rougher than an ordering temperature, and can have the wrong sign where couplings compete.", "With the same couplings, quantum spins S would have mean-field and Curie–Weiss temperatures (S + 1)/S times as large as these classical ones.", "The model leaves out the spins' dipolar energy, which matters where they order at a few kelvin.", "With a U the couplings and magnons may still be too strong. Classical spins order too low, which can hide that in the temperature.", "The remaining notes are on the crystal's structure and ground state.", "r²SCAN puts Eu's filled 4f levels too high, which narrows the gap of a compound of divalent Eu or closes it, and its volume can be 5% too small. It also binds trivalent Eu too weakly, by about 0.6 eV for each Eu atom beyond its usual error, in our test against measurement.", "Beside the open 4f shell of trivalent Ce, Eu or Yb, the gap in r²SCAN usually opens at the 4f levels, and was 4 to 8 times too narrow in our tests on five oxides.", "r²SCAN can choose the wrong magnetic order, or give one to a crystal that really has none."], "caution": "Some of these results are doubtful; see the notes after them.", "structure": {"cell": {"a": 11.667, "b": 8.538, "c": 11.836, "beta": 113.06}, "sites": [["K", "2e", 0.0095, 0.25, 0.4702], ["K", "2e", 0.0917, 0.25, 0.0823], ["K", "2e", 0.4686, 0.25, 0.0351], ["K", "2e", 0.5635, 0.25, 0.4434], ["Eu", "4f", 0.2893, 0.0054, 0.713], ["Si", "4f", 0.0069, 0.0705, 0.7553], ["Si", "4f", 0.2172, 0.5711, 0.9691], ["Si", "4f", 0.2522, 0.0722, 0.3813], ["Si", "4f", 0.3894, 0.5639, 0.2341], ["O", "2e", 0.2914, 0.25, 0.3566], ["O", "2e", 0.5862, 0.25, 0.7763], ["O", "2e", 0.8363, 0.25, 0.0369], ["O", "2e", 0.9556, 0.25, 0.7452], ["O", "4f", 0.0806, 0.0366, 0.6699], ["O", "4f", 0.0929, 0.0383, 0.9014], ["O", "4f", 0.1124, 0.0466, 0.2751], ["O", "4f", 0.2558, 0.0465, 0.5144], ["O", "4f", 0.2678, 0.5113, 0.1119], ["O", "4f", 0.3186, 0.5543, 0.9117], ["O", "4f", 0.3505, 0.5422, 0.3527], ["O", "4f", 0.4931, 0.5397, 0.7526], ["F", "2e", 0.332, 0.25, 0.79], ["F", "2e", 0.7537, 0.25, 0.3474]], "relaxed_in": "r²SCAN", "starting_structure": "a measured one from the Crystallography Open Database"}, "values": {"curie_temperature_K": null}, "ground_state": {"method": "r²SCAN", "program": "dft", "energy_above_hull_meV_per_atom": 0, "magnetic_order": "ferromagnetic", "kind_of_order_is_decided_in_this_method": false}, "notes_on_the_results": {"notes": ["None of the figures below is given as a value, since its Eu has the moment of the trivalent ion, whose real orbital moment cancels its spin, so that the real crystal may lack the model's spins on Eu.", "In this calculation it is an insulator. Its spins are Eu 6.00 μB, with what they induce around them.", "The chief couplings in meV, each with the first atom's number of such neighbours: Eu–Eu −0.08 (1 at 4.18 Å), −0.06 (1 at 4.36 Å).", "All of one atom's couplings add up to: Eu −0.14 meV. The model fades them out between 7 and 14 Å, and each sum is of the faded ones, though the chief couplings are given whole.", "Cooled in UppASD, the model ends in another collinear order, 0.14 meV per spin below this order. In that state the Eu–Eu pairs at 4.18 Å that are parallel in this order have a mean cosine of −1.00, and the Eu–Eu pairs at 4.36 Å that are parallel in this order have a mean cosine of −1.00.", "In a classical Monte Carlo (UppASD) the cooled state orders at 0.08 K, against 0.57 K in mean field. That state isn't the collinear order that was calculated. Couplings from small turns may not hold so far from the calculated order, so they suggest only that turning some spins would lower it. Its couplings of over a twentieth of the strongest join the spins only into chains. The Monte Carlo's figure then rests on what little holds the order together, and on the shape of the sample that was simulated, so it isn't given as a value. Whether and where the real crystal orders would also depend on quantum fluctuations and on the anisotropy, which is left out. The Curie–Weiss temperature is −0.55 K for these classical spins.", "In our tests this response put near neighbours' couplings up to about 4 meV too far in favour of the order that it started from. With couplings as weak as these, that can decide whether the order is stable, and raise its temperature and its magnons' energies and speeds.", "The remaining notes are on the crystal's structure and ground state.", "Its Eu has a moment of about 6 μB, which marks it as trivalent, or nearly so. The real trivalent ion has no moment in its ground state, since its orbital moment, which is left out here, cancels its spin. r²SCAN also puts its one empty majority-spin 4f level at or just above the Fermi level, which closes any real gap or makes it far too narrow.", "The magnetic order is undecided, since the lowest states are too close to rank with confidence."]}, "run_times": {"this_property": ["r²SCAN+U single point (72 atoms, 16 k-points, spin-polarised, light settings): 27 s on 16 vCPUs (AMD EPYC).", "r²SCAN+U single point with exchange couplings (72 atoms, 24 k-points, spin-polarised): 34 min on 32 vCPUs (Intel Xeon).", "UppASD, classical Heisenberg Monte Carlo temperature scan with the model's ground state (4 spins and 84 couplings per cell, supercells of some thousands of spins): 30 s on 16 vCPUs (AMD EPYC).", "Together these used 18 vCPU-hours."]}}